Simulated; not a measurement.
{"what": "The least recoil energy that knocks N off a surface, as in sputtering and in the ion step of plasma atomic layer etching", "surface": "bare tetragonal W₂N(001), of the β-Mo₂N type", "kick": "It's given to the N atom, along the outward normal.", "series": "Other records change the material, its ending, the modifier, its coverage, the kicked atoms or the angle.", "method": "Born–Oppenheimer molecular dynamics in plane-wave PAW DFT, with r²SCAN in VASP, a cutoff of 400 eV and no dipole correction. It has a shifted 2×2 mesh, Gaussian smearing of 0.2 eV, whose free energy it follows, and the PAW files N and W.", "search": "The kicked atoms are given one common velocity, and the rest start still, at 0 K. Velocity Verlet moves them on VASP's forces, with no thermostat and a time step that keeps each move under about 0.1 Å. As bonds stretch, the electrons are solved again from spin-polarised starts, and a lower state is taken. A trial near the threshold then goes back to about where that state became the lower. The energy that it still gains is added to the outward motion of the kicked atoms and their ligands. A trial ends once the leading atom has turned back, or has come clear, with whatever it carries, by 2.5 Å more than the covalent radii's sum and at least 4 Å, or by 0.8 Å less once it's over the whole slab and pulled by under 0.2 eV/Å. One that does neither in 1.6 ps or 700 steps, or that nears the slab's next image, counts as not leaving. One that is clear counts as leaving if it has energy to spare. That is its kinetic energy along the normal, less the binding that remains and the numerical drift of the total energy, of which a hot molecule, or one with atoms that weren't kicked, is charged only its rise's share. The binding comes from the slab and the fragment calculated apart, each neutral and as it stands. Kicks are tried until one that takes it off and one that doesn't lie within 6%. That assumes that a stronger kick never does less, which can fail where the atom runs into others or can take them with it. Where that seemed likely, a weaker kick was tried too.", "limits": "This is one site and one direction, and counts only the first flight. What leaves is taken to be neutral, and the electrons stay in their lowest state that was found. Their total spin is free to change, which a real flight may be too quick for, and would then cost more. There are no vibrations, which would spread the threshold, and no spin–orbit coupling, which would lower it for a heavy open-shell atom. It isn't the ion energy at which sputtering begins, since an ion passes on only part of its energy, and that has to be turned outwards.", "check_against_measurements": "Three thresholds in r²SCAN were checked against electron-beam damage. A threshold's largest part is the energy to free an atom, which was checked by 24 elements' cohesive energies, without zero-point or spin–orbit terms. In r²SCAN those are a mean of 0.36 eV (6%) off, and the differences between elements 0.51 eV (25%), of which 94% have the right sign. The three thresholds meet the marks that were set beforehand, and those differences miss theirs, of 20%. Neither check has a surface of this sort, so it's unchecked.", "slab": "W₆₄N₃₂, over 146 Å². The slab was cut from the bulk crystal, with 4 atomic layers. The lowest 2 are held at the bulk's places. The best arrangements from annealing with the learned potential PET-MAD-S were at most 0.01 eV lower in DFT. This ordered crystal is a model of the cubic phase, whose N atoms are disordered. A search found a rearranged form of the unmodified surface that r²SCAN+rVV10 puts 5.09 eV a cell lower, which wasn't used. Its lattice is r²SCAN+rVV10's, from our DFT code. Its free atoms were relaxed in r²SCAN in VASP, to a largest force of 0.03 eV/Å.", "threshold_in_r²SCAN": {"eV": 8.3, "between_eV": [8.075, 8.519], "found": "as the middle of those two kicks, to within 2.7%", "the_N_leaves_just_above_it_as": "N", "ratio_to_the_frozen_removal_energy": 1.02}, "the_kicked_atoms": {"about": "In r²SCAN, before the kick. Bonds are judged by distance, up to 1.25 times the covalent radii's sum, but none is counted between a compound's cations, and only one for an H on a non-metal. Bader's charges scatter by about 0.1 e between like atoms.", "kicked_mass_Da": 14.0, "depth_of_the_N_under_the_highest_atom_Å": 0.0, "bonds_to_the_rest_Å": {"N–W": [2.16, 2.16, 2.18, 2.18, 2.22]}, "Bader_charges_e": {"the_kicked_N": -1.45, "mean_of_the_atoms_that_hold_it": {"W": 0.73}}}, "frozen_removal_energy": {"about": "The energy to take the kicked atoms far away with every atom frozen, theirs and the slab's, as single points on the r²SCAN structure. The slab and the free atoms are each neutral, and each the lowest that a few starting spins led to. The other methods start from r²SCAN's electronic states, and only rVV10 has long-range dispersion. Nothing relaxes, so it's more than a desorption energy.", "eV": {"r²SCAN": 8.16, "r²SCAN+rVV10": 8.29, "PBEsol": 9.08, "RPBE": 7.86}, "the_methods": "agree that it costs energy", "spread_eV": 1.22, "spread_%_of_r²SCAN's": 15.0, "moments_in_r²SCAN_μB": {"free N": 3, "the slab that is left": 0.07}}, "trials_in_r²SCAN": [{"kick_eV": 8.075, "outcome": "the N turned back", "after_fs": 122, "steps_calculated": 60, "highest_rise_Å": 2.86, "gained_by_changes_of_spin_state_eV": 0.02, "drift_of_the_total_energy_%_of_the_kick": 0.3}, {"kick_eV": 8.519, "outcome": "N leaves", "after_fs": 68, "steps_calculated": 42, "highest_rise_Å": 3.26, "kinetic_energy_along_the_normal_eV": 0.38, "binding_that_remains_eV": 0.13, "spare_eV": 0.22, "gained_by_changes_of_spin_state_eV": 0.03, "drift_of_the_total_energy_%_of_the_kick": 0.4}, {"kick_eV": 11.73, "outcome": "N leaves", "after_fs": 35, "steps_calculated": 39, "highest_rise_Å": 3.21, "kinetic_energy_along_the_normal_eV": 3.65, "binding_that_remains_eV": 0.14, "spare_eV": 3.49, "gained_by_changes_of_spin_state_eV": 0.04, "drift_of_the_total_energy_%_of_the_kick": 0.2}], "the_slowest_flight_that_left": {"about": "In r²SCAN, after the kick of 8.519 eV. The rise, the kinetic energy and the pull are along the normal, for the centre of mass of the kicked atoms with any ligands that hung on them, less any that have broken away. Their moment is that within the PAW spheres, which hold only part of it.", "columns": ["fs", "rise_Å", "kinetic_energy_eV", "the_cell's_potential_energy_eV", "pull_back_eV_per_Å", "moment_μB"], "rows": [[5.07, 0.54, 7.56, 0.96, 3.08, 0.0], [10.66, 1.07, 5.59, 2.92, 4.29, 0.0], [16.23, 1.51, 3.55, 4.91, 4.84, 0.0], [25.42, 2.03, 1.56, 6.85, 2.6, 1.3], [39.46, 2.55, 0.67, 7.71, 0.95, 1.68], [59.11, 3.07, 0.41, 7.93, 0.23, 1.83]], "hardest_pull_eV_per_Å": 4.84, "at_a_rise_of_Å": 1.51, "as_N_comes_clear": {"angle_from_the_normal_deg": 0, "kinetic_energy_of_its_sideways_motion_eV": 0.0, "kinetic_energy_of_the_slab_eV": 0.23, "largest_move_of_an_atom_of_the_slab_Å": 0.1}}, "least_energy_of_a_particle_that_could_give_the_kick": {"about": "By the kinematics of one elastic head-on collision, from the r²SCAN threshold. They hold only for one direct hit from behind the atom, as by an electron that has crossed a thin foil, and aren't thresholds for a plasma's ions.", "an_ion_eV": {"He": 12.0, "Ne": 8.58, "Ar": 10.8, "Kr": 16.9, "Xe": 23.8}, "an_electron_keV": 50.5}, "tests_of_the_method": {"The frozen removal energy in r²SCAN on a Γ-centred 3×3 mesh": {"eV": 8.12, "difference_eV": -0.04, "difference_%": -0.5}}, "structure": {"about": "In Å, with atoms counted from 0.", "cell": [[12.103, 0.0, 0.0], [0.0, 12.103, 0.0], [0.0, 0.0, 20.3]], "symbols": ["W", "W", "W", "W", "W", "W", "W", "W", "N", "N", "N", "N", "N", "N", "N", "N", "W", "W", "W", "W", "W", "W", "W", "W", "W", "W", "W", "W", "W", "W", "W", "W", "N", "N", "N", "N", "N", "N", "N", "N", "W", "W", "W", "W", "W", "W", "W", "W", "W", "W", "W", "W", "W", "W", "W", "W", "N", "N", "N", "N", "N", "N", "N", "N", "W", "W", "W", "W", "W", "W", "W", "W", "W", "W", "W", "W", "W", "W", "W", "W", "N", "N", "N", "N", "N", "N", "N", "N", "W", "W", "W", "W", "W", "W", "W", "W"], "positions": [[3.026, 6.051, 2.0], [6.051, 9.077, 2.0], [3.026, 0.0, 2.0], [6.051, 3.026, 2.0], [9.077, 6.051, 2.0], [0.0, 9.077, 2.0], [9.077, 0.0, 2.0], [0.0, 3.026, 2.0], [1.513, 4.538, 2.143], [4.538, 7.564, 2.143], [1.513, 10.59, 2.143], [4.538, 1.513, 2.143], [7.564, 4.538, 2.143], [10.59, 7.564, 2.143], [7.564, 10.59, 2.143], [10.59, 1.513, 2.143], [3.026, 3.026, 2.286], [6.051, 6.051, 2.286], [3.026, 9.077, 2.286], [6.051, 0.0, 2.286], [9.077, 3.026, 2.286], [0.0, 6.051, 2.286], [9.077, 9.077, 2.286], [0.0, 0.0, 2.286], [4.538, 4.538, 3.96], [7.564, 7.564, 3.96], [4.538, 10.59, 3.96], [7.564, 1.513, 3.96], [10.59, 4.538, 3.96], [1.513, 7.564, 3.96], [10.59, 10.59, 3.96], [1.513, 1.513, 3.96], [0.0, 3.026, 4.103], [3.026, 6.051, 4.103], [0.0, 9.077, 4.103], [3.026, 0.0, 4.103], [6.051, 3.026, 4.103], [9.077, 6.051, 4.103], [6.051, 9.077, 4.103], [9.077, 0.0, 4.103], [4.538, 1.513, 4.246], [7.564, 4.538, 4.246], [4.538, 7.564, 4.246], [7.564, 10.59, 4.246], [10.59, 1.513, 4.246], [1.513, 4.538, 4.246], [10.59, 7.564, 4.246], [1.513, 10.59, 4.246], [3.026, 3.026, 6.157], [6.051, 6.051, 6.156], [3.026, 9.077, 6.157], [6.051, 0.0, 6.156], [9.077, 3.025, 6.157], [0.0, 6.051, 6.156], [9.077, 9.077, 6.157], [0.0, 0.0, 6.157], [1.513, 1.513, 6.08], [4.538, 4.539, 6.08], [1.513, 7.564, 6.08], [4.538, 10.59, 6.08], [7.564, 1.513, 6.08], [10.589, 4.538, 6.08], [7.564, 7.564, 6.08], [10.59, 10.59, 6.08], [3.025, 0.0, 6.362], [6.051, 3.026, 6.361], [3.026, 6.051, 6.362], [6.051, 9.077, 6.362], [9.076, 0.0, 6.362], [0.0, 3.026, 6.362], [9.077, 6.052, 6.361], [0.0, 9.078, 6.362], [4.539, 1.513, 7.978], [7.564, 4.539, 7.977], [4.539, 7.564, 7.977], [7.564, 10.59, 7.978], [10.59, 1.513, 7.977], [1.513, 4.538, 7.977], [10.59, 7.564, 7.977], [1.513, 10.59, 7.978], [0.0, 0.001, 8.378], [3.025, 3.026, 8.379], [0.0, 6.052, 8.378], [3.025, 9.077, 8.379], [6.051, 0.0, 8.377], [9.077, 3.026, 8.379], [6.051, 6.052, 8.377], [9.078, 9.078, 8.378], [4.538, 10.589, 8.088], [7.564, 1.515, 8.088], [4.538, 4.538, 8.088], [7.564, 7.565, 8.088], [10.59, 10.591, 8.088], [1.513, 1.514, 8.088], [10.589, 4.54, 8.088], [1.513, 7.565, 8.088]], "held_atoms": [0, 1, 2, 3, 4, 5, 6, 7, 8, 9, 10, 11, 12, 13, 14, 15, 16, 17, 18, 19, 20, 21, 22, 23, 24, 25, 26, 27, 28, 29, 30, 31, 32, 33, 34, 35, 36, 37, 38, 39, 40, 41, 42, 43, 44, 45, 46, 47], "kicked_atoms": [80], "direction_of_the_kick": [0, 0, 1], "moves_of_over_0.2_Å_by_the_end_of_the_trial_at_8.519_eV": {"N 80": [0.0, 0.0, 3.26]}}, "run_times": ["r²SCAN relaxation in VASP (96 atoms): 2,080 s on 32 vCPUs (Intel Xeon).", "single point in VASP (r²SCAN), 6 runs (95 to 96 atoms): 364 to 2,033 s each on 32 vCPUs (AMD EPYC, Intel Xeon).", "single points of a free atom or molecule in VASP, in several spin states (r²SCAN) (1 atoms): 18 s on 16 vCPUs (AMD EPYC).", "a leg of a r²SCAN trajectory in VASP, 11 runs (96 atoms): 3,505 to 7,024 s each on 32 vCPUs (AMD EPYC, Intel Xeon).", "single points in VASP (r²SCAN, r²SCAN+rVV10, PBEsol, RPBE), 2 runs (95 to 96 atoms): 702 to 894 s each on 32 vCPUs (AMD EPYC).", "single points of a free atom or molecule in VASP, in several spin states (r²SCAN, r²SCAN+rVV10, PBEsol, RPBE) (1 atoms): 28 s on 16 vCPUs (AMD EPYC).", "r²SCAN single point in VASP, with Bader's charges by critic2 (96 atoms): 689 s on 32 vCPUs (AMD EPYC)."]}